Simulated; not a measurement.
{"formula": "CePuCl6", "space_group": "P-6", "property": "Bader charges", "method": {"name": "r²SCAN+U (U = 1 eV on Ce and 1 eV on Pu), with Bader's analysis of the density", "program": "our DFT code", "known_error": "In our tests on over 100 crystals, our DFT code's and VASP's mean charges of an element differed by 0.01 e in the median, and by about 0.3 e at most, in perchlorates, where our DFT code's match a calculation with all the electrons."}, "notes": ["A Bader charge is not an oxidation state: in a salt it's usually smaller, and in an alloy it also counts how the atoms share the space.", "Our own script averages the atoms' charges, and gives any maximum of the density on a bond between two like atoms of a non-metal or metalloid to those atoms.", "The values leave out spin–orbit coupling.", "The remaining notes are on the crystal's structure and ground state.", "In our tests on UO₂, CeO₂ and CeF₃, the gap in r²SCAN+U was about 1 to 3 eV too narrow (against the measured gaps in Chen and Kaltsoyannis, J. Phys. Chem. C 126, 11426, 2022; Lukens et al., Chemical Science, 2023; and Itoh et al., Journal of Luminescence, 2009).", "r²SCAN+U can choose the wrong magnetic order, or give one to a crystal that really has none."], "caution": "The crystal's structure or ground state is in some doubt; see the notes after the results.", "values": {"mean_charges_e": {"Ce": 2.12, "Pu": 2.1, "Cl": -0.7}, "mean_basin_volumes_Å3": {"Ce": 18.9, "Pu": 19.3, "Cl": 27.0}}, "structure": {"cell": {"a": 7.475, "c": 4.302}, "sites": [["Ce", "1a", 0, 0, 0], ["Pu", "1d", "1/3", "2/3", 0.5], ["Cl", "3j", 0.0577, 0.4218, 0], ["Cl", "3k", 0.2781, 0.2498, 0.5]], "relaxed_in": "r²SCAN+U (U = 1 eV on Ce and 1 eV on Pu)", "starting_structure": "a calculated one from the Open Quantum Materials Database"}, "ground_state": {"method": "r²SCAN+U", "program": "our DFT code", "energy_above_hull_meV_per_atom": 1, "magnetic_order": "ferromagnetic", "kind_of_order_is_decided_in_this_method": false}, "notes_on_the_results": {"notes": ["The basins leave out 4% of the cell, where the density is under 0.001 electrons per bohr³.", "The remaining notes are on the crystal's structure and ground state.", "The ground state's moments on plutonium are the spins alone, without the orbital moments that spin–orbit coupling brings. The real moments on plutonium, and their order, may be quite different, or they may vanish.", "The magnetic order is undecided, since the lowest states are too close to rank with confidence.", "An order of the f orbitals strains the crystal by up to 0.3% and shifts atoms by up to 0.02 Å, which is averaged out in the structure that is given."]}, "run_times": {"this_property": ["Our DFT code, r²SCAN+U single point with Bader charges (8 atoms, 240 k-points, spin-polarised): 3.0 min on 16 vCPUs (Intel Xeon)."]}}